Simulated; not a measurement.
{"film": "amorphous Ga–Zn oxide (Ga:Zn = 5:1)", "defect": "one added H", "method": "Plane-wave PAW DFT in VASP 6.6.1, with the potentials In_d, Ga_d_GW, Zn, O and H, at 450 eV, in a periodic amorphous cell of about 72 metal atoms, made self-consistent at the one k-point (¼, ¼, ¼). Each run begins with a rough one in PBEsol, which in a charged cell gives a BRMIX warning, as it starts from neutral atoms. Every run is a single point at a structure that r²SCAN relaxed in our DFT code, in a cell that a learned potential had quenched. A defect's structure is a minimum from a search about one site. It needn't be the lowest there, nor its charge the stable one. The cell has one defect for about 100 O, and a uniform background cancels any charge. Its O are matched to the perfect film's by the least movement, which also names any vacant site, and a distance from the defect is from the nearest of that site and its H. r²SCAN and LAK are meta-GGAs, and HSE06 is a screened hybrid. A shift is a core electron's binding energy, as XPS sees it, less its element's mean in the perfect cell. An initial-state shift has no hole, and is that of the depth of r²SCAN's 1s level, for the metals too. A shift with the hole comes from the cost in total energy of taking an electron from one atom's O 1s, In 3d, Ga 2p or Zn 2p shell and out of the cell, while the valence electrons relax, without spin, and the atoms and the other core electrons are held. That cost less the 1s level's depth is set against its mean over eight O, or two atoms of that metal, drawn at random from the perfect cell, and the difference is added to the initial-state shift. A defect's cell is aligned with the perfect one on the levels of the half of the atoms that lie furthest from the defect. The atoms described are any hydroxyl's O, the nearest metal to any H on metal and, where electrons are trapped, the nearby metal or pair of metals whose spheres gain most s electrons in r²SCAN. Beside an H, those must also match the metals that hold the electrons in our DFT code. If that leaves no O or no metal, the most changed one is added, which is that within 4 Å whose 1s level the defect moves most, up or down. In, Ga and Zn count as bonded to O within 2.65, 2.35 and 2.5 Å, and to H within 2.45, 2.2 and 2.25, and H to O within 1.3.", "film's_making": "The film is modelled by 8 cubic, periodic and stoichiometric cells of 174 atoms, with no surface and no hydrogen of their own. A learned potential cooled each from a melt, at 10 K/ps from 1,900 to 700 K, at no pressure. r²SCAN relaxed the cells to zero pressure, though a cube keeps a shear stress of about 1 GPa, and aged them: it put a vacancy (neutral, and +2) or a proton at each O, or a hydride beside each metal atom, relaxed, undid that and relaxed again, and kept any form that was over 0.04 eV lower with no O–O or metal–metal bond. A wider search can still find lower ones. A sputtered or ALD film isn't made so, and its structure may differ.", "known_errors": "An initial-state shift can have the wrong sign beside a defect: in our first 450 or so defects, r²SCAN's hole added 0.4 to 1.0 eV at a hydroxyl, and took 0.3 to 1.0 eV from a metal with trapped electrons, 0.2 ± 0.1 from a hydride's metal and 0.1 ± 0.2 from an O beside a vacancy. Beside a charged defect that was alone, with no free carriers, the shifts would be roughly 0.2 eV higher for each positive charge and lower for each negative one, which can be 100% of them, and that isn't added. The few drawn atoms leave the zero of the shifts with a hole unsure by about 0.04 eV, or 8% of a shift of 0.5 eV. In five defects' cells, a cutoff of 600 eV or four k-points moved r²SCAN's shifts by at most 0.01 eV, or 2% of their mean size. Between gases, such shifts were within about 5% of those of PySCF with all electrons, though each metal had only two or three gases. No larger cell was tried, and no second code has repeated a film.", "lab_check": "Against hydroxyls' measured O 1s shifts in eight crystalline hydroxides and oxyhydroxides, r²SCAN's were 14% (0.16 eV) off on average, mostly too small, which passes our bar of 25%. LAK's and HSE06's were 12% off. In amorphous InGaZnO₄, ZnGa₂O₄ and ZnAl₂O₄, seven separations of O 1s from a metal's line, less the same in that metal's own oxide, were 92% (0.23 eV) off in r²SCAN, which misses that bar, though the sources themselves scatter by 0.1 to 0.3 eV. The shifts of metal–metal bonds in GaSe and InSe had the right sign and were 33% too small, but are too few for a test. No shift at a vacancy or a hydride was checked.", "series": "XPS shifts: added H atoms in amorphous Ga–Zn oxide (Ga:Zn = 5:1)", "cell": {"name": "cell 4, site 169", "atoms_with_no_defect": "Ga60 Zn12 O102", "side_Å": 12.78, "film's_density_g/cm³": 5.2}, "charge": "+1", "hydrogen_is": "a hydroxyl", "atoms_within_4_Å_of_the_defect_or_described_below,_by_their_numbers_in_this_cell,_xyz_in_Å": "H 174: 0.00 0.00 0.00; O 127: 0.83 -0.50 -0.08; O 168: -1.48 1.29 1.00; Ga 14: 2.23 0.67 0.30; O 96: 0.48 1.84 -1.91; Ga 46: 1.15 -2.32 1.11; O 116: 1.53 2.37 0.63; Ga 47: -0.15 2.56 1.38; Zn 67: 0.30 -0.08 -2.91; Ga 53: -2.03 -2.21 0.78; O 169: -0.41 -3.09 0.41; Ga 16: -1.63 0.46 2.69; O 115: 0.72 -1.58 2.71; O 114: -1.66 0.25 -2.76; O 129: -3.00 -1.32 -0.45; O 150: -0.02 1.17 3.16; O 124: 2.90 -0.13 1.82; Ga 1: -3.18 0.35 -1.22; O 78: -1.93 -1.40 2.46; Ga 10: -1.20 2.17 -2.55; O 103: 1.09 -1.81 -2.88; O 120: 2.43 -2.64 -0.11; O 136: -2.61 2.17 -1.35; O 153: 3.31 1.20 -1.22; Zn 65: 1.63 0.03 3.48; Ga 11: 2.49 -2.36 -1.85; Ga 48: -2.81 2.68 0.55; Ga 4: 1.74 3.20 -1.61", "about_this_form": ["A wider search in r²SCAN has since found a lower form at this site and charge.", "The perfect film here is a lower form of the cell, to which the search for this defect led, though the drawn atoms are the first form's."], "atoms": [{"line": "O 1s of atom 127", "is": "a hydroxyl's O", "neighbours_(and_how_many_O_each_metal_has)": "Ga at 1.87 Å (4 O), Ga at 2.19 Å (5 O); H at 0.972 Å", "from_the_defect_Å": 0.97, "in_the_perfect_film": "Ga at 1.82 Å (4 O), Ga at 1.87 Å (4 O), Zn at 2.26 Å (5 O)", "moved_from_there_Å": 0.38, "initial-state_shift_in_r²SCAN_eV": 0.79, "of_which_the_change_from_the_perfect_film_eV": 0.83, "shift_with_the_hole_eV": {"r²SCAN": 1.38, "LAK": 1.52, "HSE06": 1.41}}, {"line": "Ga 2p of atom 14", "is": "the most changed metal within 4 Å", "neighbours": "O at 1.84, 1.86, 1.87 and 1.94 Å; nearest metal Ga at 2.97 Å", "from_the_defect_Å": 2.35, "in_the_perfect_film": "O at 1.82, 1.85, 1.86 and 1.94 Å; nearest metal Ga at 2.99 Å", "moved_from_there_Å": 0.19, "initial-state_shift_in_r²SCAN_eV": 0.46, "of_which_the_change_from_the_perfect_film_eV": 0.31, "shift_with_the_hole_eV": {"r²SCAN": 0.45, "LAK": 0.5, "HSE06": 0.46}}], "other_atoms_within_4_Å": {"columns": "the atom (and its neighbours), its distance from the defect in Å, its initial-state shift in r²SCAN, and the change in that from the perfect film, in eV", "rows": ["O 168 (Ga3) 2.20 0.21 0.05", "O 96 (Ga2Zn) 2.70 -0.20 0.10", "Ga 46 (5 O, was 4 O) 2.81 -0.15 0.03", "O 116 (Ga2Zn) 2.89 0.45 0.09", "Ga 47 (5 O, was 4 O) 2.91 0.14 0.12", "Zn 67 (4 O, was 5 O) 2.92 0.22 0.12", "Ga 53 (4 O) 3.10 0.28 0.04", "O 169 (Ga3) 3.14 0.12 0.00", "Ga 16 (4 O) 3.18 0.09 0.04", "O 115 (Ga2Zn) 3.22 -0.34 -0.33", "O 114 (Ga3Zn) 3.23 0.07 -0.05", "O 129 (Ga2Zn) 3.31 0.23 -0.06", "O 150 (Ga3Zn, was Ga2Zn) 3.37 -0.13 0.19", "O 124 (Ga2Zn) 3.43 -0.22 -0.03", "Ga 1 (5 O) 3.43 0.46 0.03", "O 78 (Ga4) 3.43 0.75 -0.10", "Ga 10 (5 O) 3.56 -0.12 -0.01", "O 103 (Ga2Zn) 3.58 0.16 0.24", "O 120 (Ga3) 3.59 -0.27 -0.14", "O 136 (Ga4) 3.65 0.07 0.05", "O 153 (Ga3) 3.73 0.91 0.16", "Zn 65 (5 O, was 6 O) 3.84 -0.11 -0.03", "Ga 11 (4 O) 3.90 -0.24 -0.09", "Ga 48 (6 O) 3.92 -0.30 -0.11", "Ga 4 (4 O) 3.98 0.10 0.14"]}, "initial-state_shifts_in_r²SCAN_of_the_cell's_101_O_other_than_a_hydroxyl's": {"mean_change_from_the_perfect_film_of_the_14_within_4_Å_eV": 0.01, "greatest_eV": {"here": 1.03, "at_the_same_sites_in_the_perfect_film": 0.85}, "number_over_+0.8_eV": {"here": 2, "at_the_same_sites_in_the_perfect_film": 1}}, "rough_addition_to_the_shifts_beside_the_defect_if_it_were_alone,_with_no_background_or_free_carriers,_as_a_point_charge_in_the_film's_calculated_static_permittivity_eV": 0.24, "mean_seconds_for_one_hole_on_16_vCPUs,_with_the_last_two_starting_from_r²SCAN's_orbitals": {"the start in PBEsol": 284, "r²SCAN": 380, "LAK": 368, "HSE06": 3380}, "run_times": ["r²SCAN ground state, with core levels and field gradients, in VASP, 2 runs (174 to 175 atoms): 520 to 599 s each on 16 vCPUs (AMD EPYC, Intel Xeon).", "single points with a core hole in r²SCAN, then LAK, then HSE06, in VASP, 2 runs (175 atoms): 4,255 to 4,574 s each on 16 vCPUs (AMD EPYC).", "LAK ground state, with core levels and field gradients, in VASP (175 atoms): 628 s on 16 vCPUs (AMD EPYC).", "HSE06 ground state, with core levels and field gradients, in VASP (175 atoms): 3,087 s on 16 vCPUs (Intel Xeon)."]}